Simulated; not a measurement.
{"title": "GaF leaving (*As)₂(*AsH)GaF, on bare GaAs(110) (after 1 HF)", "sort": "desorption of a product", "process": "chemical etching, by neutral molecules or atoms in a vacuum, with no ions, light or solvent", "equation": "(*As)₂(*AsH)GaF → the surface without it + GaF(g)", "notation": "A star marks an atom that is bound to the rest of the solid, a dot a dangling bond, and (g) one molecule or atom in the gas.", "surface": "bare GaAs(110). The surface had already been through *Ga + *As + HF(g) → *Ga–F + *As–H. Each earlier step gave the lowest such product that a search found, whatever its barrier.", "series": [{"series": "A surface atom desorbs with its end groups (the earlier steps: 1 × HF on one cation; what leaves with it: F)", "what_changes": "the surface and its site", "here": "bare GaAs(110); Ga"}, {"series": "A surface atom desorbs with its end groups (the surface: bare GaAs(110); the earlier steps: 1 × HX on one Ga; what leaves with it: X; the atom: Ga)", "what_changes": "the halogen X", "here": "F"}], "method": {"slab": "The slab was cut from the bulk crystal, with 5 atomic layers and a bare, relaxed back. The lowest 2 are held. For this record DFT relaxed all but the 24 held atoms of the slab's 62 (Ga₃₀As₃₀HF), in a periodic cell of 11.98 by 11.30 Å at 90° (1.35 nm²) that is 25 Å high. The cell's sides and the held atoms' places were set beforehand, with our DFT code, another plane-wave PAW code.", "dft": "Plane-wave PAW DFT in VASP 6.6.1, with a cutoff of 500 eV, a 2×2 mesh of k-points shifted from Γ by 0.5 and 0.5 of a step, Gaussian smearing of 0.01 eV and a dipole correction. Each gas is one molecule in a box, at the same cutoff. The PAW datasets are VASP's As_GW, As_d, F_GW_new, Ga_d and H_GW, whose projectors are applied in real space on slabs. Of an element's two, the one with the d shell as valence is for its atoms in the bonds that the search named, those that leave, those bound to N, O or F before the step, and a gas's. Structures were converged on r²SCAN+rVV10's own forces, to 0.045 eV/Å unless a doubt says otherwise, by our optimiser, in which a learned potential only chooses the next point. Each energy is then a single point from a fresh start, with its total moment held at a whole number. Where a closed shell on a slab had orbitals that polarise easily, or a narrow gap, a start with opposed moments was tried too, and a triplet if that won, if the gap was narrow or, in r²SCAN+rVV10, if one atom had filled and empty levels close together. A molecule with a small gap was tried at other total moments. Other methods began from r²SCAN+rVV10's moments, and on a slab kept an open shell's total. The lowest state is given, and that search can miss a lower one. The values in HSE06-D3(BJ), rev-vdW-DF2 and RPBE are such single points on r²SCAN+rVV10's structures, and not those methods' own minima or saddles. RPBE has no dispersion term, so can put a state that dispersion binds, as it does a large adsorbed molecule, far too high. Short launches in RPBE start each run, seed its spins, and print the charges of r²SCAN+rVV10's orbitals, which they then hold still. Their energies and forces, of which VASP can warn, aren't used. HSE06's exact exchange is on VASP's coarser grid (PRECFOCK = Fast), which by an estimate puts about 1% of such cases off by 0.02 to 0.05 eV, or over 10% of a small value.", "search": "Paths were searched with the potential PET-MAD (PET-MAD-S 1.6, learned from r²SCAN without spin), with D3(BJ) added. From 1 choice of reacting atoms it relaxed 95 poses with the bonds half made, tried to climb from 3 of them to saddles, and drove the bonds from 10 other starts, and found 10 paths, repeats included. 2 of the lowest paths were then tried in DFT. The record gives the lowest, preferring those without side reactions. Each saddle has a negative curvature in DFT, and was followed down on both sides. A lower path, or another reaction altogether, may exist. Beside those counts, a second search from 21 new starts, with another learned potential, offered DFT one further path. The lowest product was also sought by a second search, from new starts.", "zero_point_terms": "They are harmonic, from the vibrations of 13 atoms at and around the reacting bonds, with all the others held. DFT's are from central differences of 0.03 Å, which soften the turning of an X–H, so that a free H₂'s or HF's reads up to about 200i cm⁻¹. "}, "known_errors": ["This sort of step hasn't been checked against measurements. Where 17 saddles from the same search were set against experiments, mostly for small molecules on silicon and metals, r²SCAN+rVV10's energy from the gas was off by 0.38 eV on average (70% of their mean size), and too low in 16. These checks, and any counts of repeated searches, are from calculations in our DFT code, another code. The quickest 26 of 28 steps that were searched afresh in both codes had the same sort of outcome, though in one a search found only a part of the path. Their r²SCAN+rVV10 barriers and other energies differed by a mean 0.018 eV (under 2%), and by at most 0.05 eV but for two reaction energies (0.13 and 0.28 eV), whose searches probably found different products. The other 2 weren't compared.", "In a random 44 steps with a whole barrier, a harder search from another seed moved that by a mean 0.04 eV (3%), and lowered no highest saddle by over 0.05 eV, but in two it found only a barrier 0.3 or 0.5 eV (5 or 48%) higher. Of eight with a partial or stray path, it lowered one by 1.05 eV (75% of those barriers' mean). Of 11 with no barrier, it gave a saddle in one. ", "Energies are electronic ones, extrapolated to no smearing, with no zero-point, thermal or entropy terms and no spin–orbit coupling. They hold for this slab and coverage, and the slab's size wasn't varied for this case.", "A surface that earlier steps prepared may not be in its lowest form. "], "doubts": ["Some of these results are doubtful; see the notes after them."], "reacting_bonds": {"mechanism_searched": "The reacting Ga atom and its F are drawn away from every atom that holds them. They may rest on others before they desorb.", "site_and_mechanism": "directly", "bonds_to_break": ["Ga49–As43", "Ga49–As55", "Ga49–As59"]}, "outcome": "One saddle was found on the path. The step's largest rise is from the surface before the step to the products apart. The group first moves to another site (Ga49–Ga53 and Ga49–As60 formed), so the saddles are those of that move, and not of its leaving.", "values": [{"quantity": "barrier, for a move to another site", "definition": "The energy of the saddle less that of the surface before the step.", "eV": {"r²SCAN+rVV10": 2.66, "HSE06-D3(BJ)": 2.83, "rev-vdW-DF2": 2.26, "RPBE": 2.17}, "agreement": "The slab's 3 methods with dispersion span 0.57 eV, or 21% of r²SCAN+rVV10's value.", "zero_point_term_to_add_eV": {"r²SCAN+rVV10": -0.05}}, {"quantity": "reverse barrier, for a move to another site", "definition": "The energy of the saddle less that of the path's end.", "eV": {"r²SCAN+rVV10": 0.97, "HSE06-D3(BJ)": 1.1, "rev-vdW-DF2": 1.05, "RPBE": 1.1}, "agreement": "The slab's 3 methods with dispersion span 0.13 eV, or 13% of r²SCAN+rVV10's value.", "zero_point_term_to_add_eV": {"r²SCAN+rVV10": -0.01}}, {"quantity": "largest rise", "definition": "Each method's own largest rise from one state to a later one, between the reactants and the products, among the states that it calculated. In r²SCAN+rVV10 it's from the surface before the step to the products apart.", "eV": {"r²SCAN+rVV10": 2.73, "HSE06-D3(BJ)": 2.83, "rev-vdW-DF2": 2.26, "RPBE": 2.17}, "agreement": "The slab's 3 methods with dispersion span 0.57 eV, or 21% of r²SCAN+rVV10's value.", "zero_point_term_to_add_eV": {"r²SCAN+rVV10": -0.07}}, {"quantity": "reaction energy", "definition": "The energy of the products apart less that of the surface before the step. It's negative where the step releases energy. The surface after is the lowest of 2 relaxed forms.", "eV": {"r²SCAN+rVV10": 2.73, "HSE06-D3(BJ)": 2.81, "rev-vdW-DF2": 1.99, "RPBE": 1.45}, "agreement": "The slab's 3 methods with dispersion agree on the sign, and span 0.82 eV, or 30% of r²SCAN+rVV10's value. RPBE, without dispersion, has the same sign as r²SCAN+rVV10.", "zero_point_term_to_add_eV": {"r²SCAN+rVV10": -0.07}}, {"quantity": "reaction energy before anything leaves, for a move to another site", "definition": "The energy of the path's end less that of the surface before the step.", "eV": {"r²SCAN+rVV10": 1.69, "HSE06-D3(BJ)": 1.73, "rev-vdW-DF2": 1.21, "RPBE": 1.07}, "agreement": "The slab's 3 methods with dispersion agree on the sign, and span 0.52 eV, or 31% of r²SCAN+rVV10's value. RPBE, without dispersion, has the same sign as r²SCAN+rVV10.", "zero_point_term_to_add_eV": {"r²SCAN+rVV10": -0.04}}, {"quantity": "desorption energy of what leaves", "definition": "The energy of the products apart less that of the path's end. It includes the surface's relaxation afterwards, and no barrier to it was searched for.", "eV": {"r²SCAN+rVV10": 1.05, "HSE06-D3(BJ)": 1.08, "rev-vdW-DF2": 0.78, "RPBE": 0.38}, "agreement": "The slab's 3 methods with dispersion agree on the sign, and span 0.30 eV, or 29% of r²SCAN+rVV10's value. RPBE, without dispersion, has the same sign as r²SCAN+rVV10.", "zero_point_term_to_add_eV": {"r²SCAN+rVV10": -0.03}}], "notes": ["A separate search over sites and conformers found no product of this equation alone that lies more than 0.05 eV below this path's.", "HSE06-D3(BJ)'s values, and any that build on them, are less sure for the saddle, where r²SCAN+rVV10's gap is under 0.3 eV, since exact exchange on so few k-points can open a false gap."], "states": {"about": "All of these are r²SCAN+rVV10's, unless a key names another method. An atom's number is its place in the cell, and a bonded neighbour is any atom within about 1.3 times the sum of the covalent radii, which at a saddle can be a mere contact. Energies count from the surface before the step, with any arriving gas far away. An imaginary wavenumber is from DFT's curvature along a direction that the optimiser's model gave, so its size is roughly a lower limit. Stiff vibrations are the harmonic ones above 1300 cm⁻¹, of the atoms around the reacting bonds alone. An atom's moment is that within its Voronoi cell. A slab's gap and edges are those of the whole thin slab at its k-points, surface states and underside included, so they aren't the material's own. Those points omit Γ, so they can overstate even the slab's gap, and serve only to compare states. Where a molecule has no bound empty level, its LUMO is a state of its box. The dipole is the whole cell's, and is positive where its positive end is on top. Bader's charges are from VASP's smooth valence density, in basins that critic2 found, and in tests lay up to 0.23 e from those of our DFT code (about 6% of Si's, and 10% of H's). ", "in_order": [{"state": "the surface before the step", "is": "a minimum", "energy_eV": 0.0, "lengths_Å": {"Ga49–As43": 2.44, "Ga49–As55": 2.53, "Ga49–As59": 2.42}, "stiff_vibrations_per_cm": [2185], "bonded_neighbours_Å": {"As43": "Ga28 2.43, Ga49 2.44, Ga37 2.45, Ga39 2.45", "Ga49": "F61 1.79, As59 2.42, As43 2.44, As55 2.53", "As55": "H62 1.51, Ga51 2.43, Ga40 2.47, Ga49 2.53", "As59": "Ga53 2.40, Ga49 2.42, Ga38 2.45"}, "bader_charges_e": {"As43": -0.72, "Ga49": 1.09, "As55": -0.28, "As59": -0.59}, "gap_eV": {"r²SCAN+rVV10": 1.71, "HSE06-D3(BJ)": 2.06}, "band_edges_from_the_vacuum_eV": {"r²SCAN+rVV10": {"highest_filled": -5.75, "lowest_empty": -4.04}, "HSE06-D3(BJ)": {"highest_filled": -5.92, "lowest_empty": -3.86}}, "dipole_e_Å": -0.16}, {"state": "the path's start", "is": "a minimum", "energy_eV": 0.0, "lengths_Å": {"Ga49–As43": 2.45, "Ga49–As55": 2.54, "Ga49–As59": 2.42}}, {"state": "the saddle", "is": "a saddle", "energy_eV": 2.66, "lengths_Å": {"Ga49–As43": 3.41, "Ga49–As55": 5.2, "Ga49–As59": 2.94}, "stiff_vibrations_per_cm": [2104], "bonded_neighbours_Å": {"As43": "Ga37 2.44, Ga28 2.44, Ga39 2.49", "Ga49": "F61 1.77, As60 2.63, As59 2.94", "As55": "H62 1.53, Ga51 2.40, Ga40 2.46", "As59": "Ga53 2.43, Ga38 2.48, Ga49 2.94"}, "bader_charges_e": {"As43": -0.6, "Ga49": 0.9, "As55": -0.12, "As59": -0.4}, "moments_muB": {"cell": 2.0, "As59": 0.75, "Ga49": 0.25, "As60": 0.13, "As43": 0.11}, "gap_eV": {"r²SCAN+rVV10": 0.15, "HSE06-D3(BJ)": 0.42}, "dipole_e_Å": -0.14, "other_bonds_since_the_reactants": "Ga49–As60 formed"}, {"state": "the path's end", "is": "a minimum", "energy_eV": 1.69, "lengths_Å": {"Ga49–As43": 4.65, "Ga49–As55": 6.8, "Ga49–As59": 3.86}, "stiff_vibrations_per_cm": [2115], "bonded_neighbours_Å": {"As43": "Ga28 2.44, Ga37 2.46, Ga39 2.60, As59 2.60", "Ga49": "F61 1.77, Ga53 2.55, As60 2.71", "As55": "H62 1.53, Ga51 2.40, Ga40 2.46", "As59": "Ga53 2.52, Ga38 2.53, As43 2.60"}, "bader_charges_e": {"As43": -0.53, "Ga49": 0.82, "As55": -0.15, "As59": -0.29}, "gap_eV": {"r²SCAN+rVV10": 1.4, "HSE06-D3(BJ)": 1.79}, "dipole_e_Å": -0.25, "other_bonds_since_the_reactants": "As43–As59, Ga49–Ga53 and Ga49–As60 formed"}, {"state": "the surface after the step", "is": "a minimum", "stiff_vibrations_per_cm": [2113], "bonded_neighbours_Å": {"As43": "Ga28 2.44, Ga37 2.46, Ga39 2.62, As59 2.61", "As55": "H62 1.53, Ga51 2.40, Ga40 2.46", "As59": "Ga53 2.45, Ga38 2.56, As43 2.61"}, "bader_charges_e": {"As43": -0.52, "As55": -0.16, "As59": -0.28}, "gap_eV": {"r²SCAN+rVV10": 1.36, "HSE06-D3(BJ)": 1.75}, "band_edges_from_the_vacuum_eV": {"r²SCAN+rVV10": {"highest_filled": -5.48, "lowest_empty": -4.13}, "HSE06-D3(BJ)": {"highest_filled": -5.64, "lowest_empty": -3.89}}, "dipole_e_Å": 0.04, "other_bonds_since_the_reactants": "As43–As59 formed"}, {"state": "the leaving gas", "is": "a molecule of GaF", "bonded_neighbours_Å": {"Ga49": "F61 1.79"}, "bader_charges_e": {"Ga49": 0.75}, "homo_lumo_gap_eV": {"r²SCAN+rVV10": 5.22, "HSE06-D3(BJ)": 5.77}}]}, "structures": {"about": "Positions in Å of the reacting groups and the atoms that hold them, with the vacuum along +z. The minima and saddles are r²SCAN+rVV10's. The slab is periodic in its plane, so two bonded atoms may be printed a cell apart.", "the path's start": "Ga28 3.97 11.29 10.24; Ga37 2.02 8.44 12.30; Ga38 2.00 14.05 12.34; Ga39 5.95 8.44 12.33; Ga40 5.98 14.14 12.20; As43 3.98 9.89 12.23; Ga49 3.76 11.32 14.21; Ga51 8.15 11.62 13.80; Ga53 0.02 11.70 13.84; As55 5.95 12.60 14.13; As59 1.97 12.92 14.52; As60 1.99 7.26 14.48; F61 3.97 10.23 15.61; H62 6.12 13.55 15.29", "the saddle": "Ga28 3.98 11.25 10.30; Ga37 2.05 8.53 12.08; Ga38 2.08 13.98 12.28; Ga39 5.86 8.57 12.36; Ga40 6.05 14.03 12.33; As43 3.89 10.09 12.45; Ga49 1.84 9.70 15.15; Ga51 8.16 11.72 13.82; Ga53 0.13 11.51 13.87; As55 6.03 12.68 14.37; As59 2.35 12.44 14.21; As60 1.99 7.24 14.24; F61 3.09 9.78 16.41; H62 6.70 13.82 15.13", "the path's end": "Ga28 3.97 11.31 10.22; Ga37 1.94 8.46 12.13; Ga38 2.18 13.81 12.34; Ga39 5.87 8.67 12.44; Ga40 6.10 14.07 12.36; As43 3.72 10.14 12.35; Ga49 0.49 9.17 15.55; Ga51 8.34 11.74 13.86; Ga53 0.26 11.19 14.02; As55 6.20 12.68 14.39; As59 2.68 11.91 13.94; As60 1.92 7.24 14.31; F61 0.52 8.53 17.20; H62 6.83 13.85 15.16"}, "notes_on_the_results": {"doubts": ["The total spin changes between the path's start and the saddle. The crossing between the spin states wasn't calculated, and may lie higher or slow the step.", "The total spin changes between the saddle and the path's end. The crossing between the spin states wasn't calculated, and may lie higher or slow the step.", "The single point of the saddle has a force of 0.16 eV/Å, where the run that made its structure had 0.04."]}, "run_times": ["search for the lowest product with the learned potential PET-MAD and D3(BJ), 2 runs (62 atoms): 91 to 148 s each on 16 vCPUs (AMD EPYC).", "r²SCAN+rVV10 relaxation in VASP, with the learned potential PET-MAD choosing the steps, 8 runs (60 to 62 atoms): 416 to 2,262 s each on 32 vCPUs (AMD EPYC, Intel Xeon).", "r²SCAN+rVV10 single point in VASP, after a rough start in RPBE, 12 runs (60 to 62 atoms): 350 to 5,204 s each on 32 vCPUs (AMD EPYC, Intel Xeon).", "r²SCAN+rVV10 relaxation of a molecule in VASP, with the learned potential PET-MAD choosing the steps, 2 runs (2 atoms): 95 to 112 s each on 8 vCPUs (AMD EPYC, Intel Xeon).", "r²SCAN+rVV10 single point of a molecule in VASP, after a rough start in RPBE, 2 runs (2 atoms): 94 to 140 s each on 8 vCPUs (AMD EPYC, Intel Xeon).", "relaxations with the learned potential PET-MAD and D3(BJ) (62 atoms): 64 s on 8 vCPUs (AMD EPYC).", "search for the step's paths with the learned potential PET-MAD and D3(BJ) (62 atoms): 516 s on 16 vCPUs (AMD EPYC).", "starts for a second search with the learned potential PET-MAD and D3(BJ) (62 atoms): 74 s on 8 vCPUs (AMD EPYC).", "searches for saddles and their ends with a learned potential, and not DFT (62 atoms): 34 s on one shared H100.", "single points on a second search's paths with the learned potential PET-MAD and D3(BJ) (62 atoms): 22 s on 4 vCPUs (AMD EPYC).", "r²SCAN+rVV10 search for saddles and their ends in VASP, with the learned potential PET-MAD choosing the steps (62 atoms): 29,790 s on 32 vCPUs (AMD EPYC).", "first guesses at the step's saddles with the learned potential PET-MAD and D3(BJ) (62 atoms): 101 s on 16 vCPUs (AMD EPYC).", "relaxations with a learned potential, and not DFT (60 atoms): 2 s on one shared H100.", "checks of the proposed structures with the learned potential PET-MAD and D3(BJ) (62 atoms): 29 s on 8 vCPUs (Intel Xeon).", "rev-vdW-DF2 single point of a molecule in VASP, after a rough start in RPBE (2 atoms): 73 s on 8 vCPUs (Intel Xeon).", "RPBE single point of a molecule in VASP, after a rough start in RPBE (2 atoms): 33 s on 8 vCPUs (Intel Xeon).", "HSE06-D3(BJ) single point of a molecule in VASP, after a rough start in RPBE (2 atoms): 39 s on 8 vCPUs (Intel Xeon).", "rev-vdW-DF2 single point in VASP, after a rough start in RPBE, 4 runs (60 to 62 atoms): 744 to 1,376 s each on 32 vCPUs (AMD EPYC, Intel Xeon).", "RPBE single point in VASP, after a rough start in RPBE, 4 runs (60 to 62 atoms): 409 to 828 s each on 32 vCPUs (AMD EPYC).", "HSE06-D3(BJ) single point in VASP, after a rough start in RPBE, 4 runs (60 to 62 atoms): 2,120 to 9,898 s each on 32 vCPUs (AMD EPYC, Intel Xeon).", "r²SCAN+rVV10 force constants by finite differences in VASP, 4 runs (60 to 62 atoms): 16,018 to 54,123 s each on 32 vCPUs (AMD EPYC, Intel Xeon).", "r²SCAN+rVV10 force constants by finite differences in VASP (2 atoms): 541 s on 8 vCPUs (Intel Xeon)."]}